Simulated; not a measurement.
{"formula": "Cu2HfTe3", "space_group": "C2/m", "property": "point defect", "of": {"defect": "Te vacancy", "site": ["Te", "4i", 0.4152, 0, 0.6389]}, "method": {"name": "DD-RSH-CAM supercell at one k-point, with the atoms held where r²SCAN left them after a search in PBEsol, and corrected for its size", "program": "VASP 6.6.1, with our DFT code for the band gap and the permittivities, and pydefect 0.10.1 for the correction", "known_error": "Seven anion vacancies' levels were 0.2 eV from measured ones on average."}, "notes": ["Those differ slightly, which adds to the error of any difference between the runs, and can by itself fail a check.", "Charges from +2 to −2 were calculated, in a supercell of 48 atoms whose images lie 11.0 Å apart. There, at one mean-value k-point, away from Γ, VASP relaxed 13 defect structures with PBEsol, and then, with r²SCAN, the best at each charge that the defect held. A relaxation stops, often at its first step in the second functional, once it is predicted to gain under 4 meV more in the first or 8 meV in the second, and that gain is counted. One that runs out of steps may have up to 50 meV left. The size correction (after Kumagai and Oba) uses a static permittivity of 11 to 22 by axis, from our DFT code's perturbation theory with r²SCAN. That functional gives this crystal a direct gap of only 0.42 eV, so the permittivity is a rough one, from a coarse k-mesh that avoids the points of high symmetry. Of three sites it is on the one that is lowest at a charge of +2, by 0.63 and 0.98 eV in PBEsol. Its other charges were started only there, and on another site its levels may differ.", "Only the nearest neighbours are listed, so longer bonds may be left out.", "The remaining notes are on the crystal's structure and ground state.", "The ground state's two gaps alone don't show whether spin–orbit coupling has inverted the bands.", "r²SCAN puts Cu's and Ag's filled d levels too high, so such a compound's gap is typically 0.6 to 1.1 eV too narrow, and can close."], "caution": "Some of these results are doubtful; see the notes after them.", "values": {"host_band_gap_eV": 0.59, "stable_charges": [2, 0], "transition_levels": [{"charges": "+2/0", "above_valence_band_eV": 0.2, "below_conduction_band_eV": 0.38}]}, "structure": {"cell": {"a": 20.421, "b": 4.079, "c": 7.314, "beta": 98.89}, "sites": [["Cu", "4i", 0.0487, 0, 0.1492], ["Cu", "4i", 0.2859, 0, 0.5752], ["Hf", "4i", 0.3535, 0, 0.9469], ["Te", "4i", 0.0807, 0, 0.8226], ["Te", "4i", 0.2496, 0, 0.2176], ["Te", "4i", 0.4152, 0, 0.6389]], "relaxed_in": "r²SCAN", "starting_structure": "a measured one from the Crystallography Open Database"}, "ground_state": {"method": "r²SCAN", "program": "our DFT code", "energy_above_hull_meV_per_atom": 0, "magnetic_order": "none"}, "notes_on_the_results": {"notes": ["VASP then ran DD-RSH-CAM on four of the defect's structures and on the perfect cell, with the atoms held. Those are the states that were stable in r²SCAN or might become so, and the hybrid hasn't tested any other charge. The valence-band top is the perfect cell's highest level, moved by r²SCAN's step from its k-point to the true top, and the gap of 0.6 eV is DD-RSH-CAM's by our DFT code. These values leave out spin–orbit coupling, which narrows the ground state's gap by 0.10 eV. DD-RSH-CAM's share of exact exchange falls from 100% at short range to 7% at long range, which is the inverse of the crystal's electronic permittivity, and is half way between at 0.4 Å. Where a band edge is made of d levels whose shell isn't full, DD-RSH-CAM's gap can be far too wide: by 1 to 3 eV in the monoxides from MnO to NiO (Liu et al., 2020, J. Phys.: Condens. Matter 32, 015502). In our tests it is 0.7 eV too wide in TiO₂, whose shell is empty, and in LiCoO₂, whose cobalt has no moment, it is 6.5 eV where HSE06 gives 4.2. In our tests DD-RSH-CAM gives Cu₂O its measured gap, but makes those of CuCl, CuBr and CuI 0.5 to 0.8 eV too wide.", "As the Fermi level rises through the gap, the defect's charge goes from +2 to 0. (+2/0) lies 0.20 eV above the valence-band top and 0.38 eV below the conduction-band bottom. It takes more than one electron at once (negative U), and there the charge +1 lies 0.17 eV higher. No negative state was found to be stable in the gap (though the crossing (0/−1) lies only 0.34 eV inside the conduction band).", "Counting from the valence-band top, the study from r²SCAN's energies, in HSE06's gap of 0.5 eV, has (+2/0) at 0.28 eV. That puts (+2/0) 0.26 eV below HSE06's conduction-band bottom.", "At a charge of +2, its 3 nearest Cu (at first 2.60 Å away) move about 0.55 Å outwards, and its nearest Hf (at first 2.74 Å away) moves about 0.5 Å outwards. At a charge of 0, one Cu atom nearby moves 1.2 Å towards the site, and then has 2 Cu at 2.50 to 2.82 Å, 2 Hf at 2.64 to 3.19 Å and 2 Te at 2.74 Å, while 2 other Cu atoms move 0.7 to 1.1 Å towards the site.", "At a charge of 0, DD-RSH-CAM leaves a force of 0.8 eV/Å, net of any in the perfect cell, on an atom, so that state might gain up to some tenths of an eV by relaxing.", "That near the valence-band top, and at so high a charge, (+2/0) may not lie in the gap at all, given the error of the correction for the cell's size."]}, "run_times": {"this_property": ["Our DFT code, r²SCAN DFPT permittivity and Born charges with their ground state (12 atoms, 135 k-points, 375-point k-mesh for the density and further k-points of its own for the field's response): 16 s on one H100 GPU.", "Our DFT code, RPA@r²SCAN dielectric matrix at one q-point with its ground state (12 atoms, 4 k-points, 1,255 empty bands, 150 eV screening cutoff): 54 s on 16 vCPUs (AMD EPYC).", "Our DFT code, DD-RSH-CAM single point, 2 runs (12 atoms, 64 k-points): 5.0 to 5.3 min each on 16 vCPUs (AMD EPYC).", "Our DFT code, DD-RSH-CAM's screened stand-in single point with band energies, 3 runs (12 atoms, 64 k-points): from 8.4 min (bands at 3 k-points) to 11 min (bands at 11 k-points) on 16 vCPUs (AMD EPYC), summing to 30 min.", "Our DFT code, r²SCAN single point (12 atoms, 36 k-points): 8 s on 4 vCPUs (AMD EPYC 9R45).", "Our DFT code, HSE06 single point with band energies, 3 runs (12 atoms, 64 k-points): from 3.5 min (bands at 3 k-points) to 6.2 min (bands at 10 k-points) on 16 vCPUs (AMD EPYC), summing to 15 min.", "Our DFT code, HSE06 single point (12 atoms, 64 k-points): 3.0 min on 16 vCPUs (AMD EPYC).", "Our DFT code, r²SCAN single point with band energies (12 atoms, 80 k-points, bands at 4 k-points): 13 s on 4 vCPUs (Intel Xeon 6975P-C).", "Our DFT code, r²SCAN DFPT permittivity and Born charges with their ground state (12 atoms, 36 k-points): 3.2 min on 16 vCPUs (AMD EPYC).", "Our DFT code, r²SCAN DFPT Γ-point phonons with their ground state (12 atoms, 36 k-points): 29 min on 16 vCPUs (Intel Xeon).", "pydefect, finite-size charge corrections, 17 runs: 2 to 3 s each on 4 vCPUs, summing to 38 s.", "Its runs, timed or not, include those on the perfect crystal, and the semilocal search for the defect's structures."]}}